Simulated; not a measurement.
{"material": "amorphous La₂O₃", "defect": "O vacancy", "method": "These results are calculated by density functional theory, in the hybrid HSE06 unless a key names another functional. The film is modelled by 6 periodic cells, with no surface, which were chosen from 9 for a low energy and a wide gap. First the learned potential PET-MAD-S 1.6 quenched them from the melt at about 400 K/ps, with springs to keep hot anions from pairing. r²SCAN then aged each by keeping whichever of over 100 local disturbances lowered it, and r²SCAN+rVV10 relaxed it to zero stress. Plain r²SCAN then relaxed its atoms once more. Each site is a random O atom of a cell. The film only relaxes about the defect, and isn't melted or annealed with it. The search can move the defect by a bond or more, and to another place at each charge. Our plane-wave PAW DFT code relaxed each charge at fixed volume and spin, first in r²SCAN (500 eV) from distorted starts and from the neighbouring charges' structures, and then in HSE06 (450 eV) from the best of those, at Γ. Spin–orbit coupling and zero-point motion are left out. Charged cells have Kumagai and Oba's correction, and vertical levels that of Gake et al., both in our own code, with the film's dielectric constants from perturbation theory in r²SCAN, at Γ in one to three of its cells.", "known_error": "In our tests, mostly on vacancies, H and main-group guests in oxides and nitrides, a site's thermodynamic level in HSE06 moved by 0.05 eV in VASP at the same structures (root mean square), by 0.2 in a cell four times as large, and by 0.2 with 60% more starts, which moved a mean of six sites by 0.1. Most hardly moved, and a few by 1 eV or more. Those starts moved HSE06's vertical levels by 0.4 eV, and formation energies in both HSE06 and r²SCAN by 0.2, apart from two sites in Si₃N₄. Where we compared them, HSE06's gaps of such cells lay from about 1.5 eV under measured ones (SiO₂ and AlN) to about 1 over (Nb₂O₅), so whether a level near an edge is in a real film's gap isn't settled.", "check_against_measurements": "In HSE06, eleven vertical levels in amorphous oxides were 0.9 eV from measured absorption, photoemission and detrapping energies (root mean square), which misses our bar of 0.6, though an absorption also has the attraction that these leave out. The error in a change was 1.2 eV, against 2.1 for predicting none. HSE06's thermodynamic levels in two silicate glasses failed against redox potentials in melts: under 80% of pairs were in order, and changes were worse than predicting none. A melt compensates each charge and these cells don't, and the errors follow the defect's charge, by about 1 eV for each unit.", "definitions": "A level is the Fermi level at which two relaxed charges are equal in energy, whatever barrier lies between them. A vertical level keeps the atoms of its first charge, and has no attraction between electron and hole. Each method's edges are its own highest filled and lowest empty levels of the same cell with nothing added. They can be tail states, and they and the film's own traps can lie on the miscoordinated atoms that a fast quench leaves. U is the level at which a charge gains an electron less that at which it loses one. It is given only at sites where every carrier is on or beside the defect, so its mean needn't be the difference of the mean levels. A carrier counts as spread if under about half of it lies in a sphere of 15 atoms' volume. So small a cell can't hold a shallow, hydrogen-like state. A state with no unpaired electron is spin-restricted. Each method has its own state of each charge, which is the lowest that it found, except that one with a spread carrier has to be 0.7 eV lower to count, and one with a carrier trapped elsewhere 0.5 eV. Charges that weren't tried can be lower, as the film itself can trap further carriers. A bond is any contact within 0.45 Å of the covalent radii's sum that no third atom bridges at over 80°. Formation energies have the Fermi level at the method's own valence edge, and exchange atoms with O₂ molecules. They leave out what the glass itself gained, where undoing the defect shows a gain. That as first relaxed is of the vacancy where it was made, with no search. An atom's spin or share is that in its Voronoi cell.", "charges_tried": ["+2", "+1", "0", "−1", "−2"], "site": "11 of 12", "place_angstrom": [10.26, 6.12, 2.58], "bonds_of_the_O_that_was_there_in_r2scan": "La at 2.32, La at 2.39, La at 2.43, La at 2.51 Å", "the_host_cells_atoms_by_number_of_bonds_in_r2scan": {"La": {"5": 8, "6": 17, "7": 15, "8": 2}, "O": {"3": 3, "4": 47, "5": 12, "6": 1}}, "structure_before_relaxing_made_from_the_r2scan_host": {"lattice_angstrom": [[12.421, 0.421, 0.186], [0.425, 12.312, 0.241], [0.185, 0.238, 12.143]], "positions_angstrom": {"La1": [4.16, 7.69, 5.84], "La2": [9.65, 11.9, 9.86], "La3": [10.95, 7.91, 4.19], "La4": [7.41, 8.99, 4.88], "La5": [1.46, 9.87, 4.12], "La6": [0.98, 8.54, 7.6], "La7": [1.62, 6.64, 2.17], "La8": [3.49, 9.17, 10.96], "La9": [10.35, 8.55, 9.67], "La10": [2.48, 11.75, 0.96], "La11": [3.89, 10.97, 7.68], "La12": [0.43, 1.17, 6.45], "La13": [2.88, 1.97, 9.9], "La14": [11.09, 0.85, 3.43], "La15": [5.96, 11.67, 10.76], "La16": [8.38, 11.49, 2.75], "La17": [4.83, 6.02, 12.04], "La18": [8.47, 5.75, 6.68], "La19": [6.52, 2.39, 9.13], "La20": [6.88, 8.6, 8.55], "La21": [10.77, 6.17, 0.32], "La22": [4.8, 8.68, 2.32], "La23": [4.47, 5.54, 8.35], "La24": [11.04, 4.44, 4.1], "La25": [4.81, 12.5, 3.65], "La26": [1.34, 4.95, 6.2], "La27": [11.62, 10.38, 1.04], "La28": [1.58, 5.58, 10.2], "La29": [1.01, 11.6, 9.94], "La30": [7.2, 2.44, 3.92], "La31": [7.65, 8.65, 12.23], "La32": [7.83, 6.08, 2.73], "La33": [10.48, 10.85, 6.29], "La34": [9.29, 2.31, 6.63], "La35": [1.57, 3.12, 1.08], "La36": [8.09, 5.39, 10.48], "La37": [11.13, 4.41, 8.86], "La38": [4.08, 2.4, 6.28], "La39": [5.24, 2.47, 0.69], "La40": [7.07, 12.0, 6.69], "La41": [11.02, 2.14, 12.18], "La42": [4.62, 4.96, 3.65], "O43": [3.0, 7.71, 3.79], "O44": [6.21, 4.19, 10.94], "O45": [0.93, 1.55, 11.61], "O46": [8.65, 6.51, 12.48], "O47": [6.22, 6.57, 7.38], "O48": [10.91, 5.13, 6.61], "O49": [0.17, 11.58, 5.33], "O50": [8.94, 6.93, 8.77], "O51": [5.58, 9.43, 6.55], "O52": [8.47, 3.92, 8.38], "O53": [4.4, 3.28, 8.46], "O54": [2.92, 3.92, 11.28], "O55": [3.86, 4.99, 5.91], "O56": [12.84, 6.0, 4.26], "O57": [6.54, 7.21, 10.6], "O58": [2.16, 9.82, 9.03], "O59": [6.74, 2.1, 6.32], "O60": [6.37, 0.97, 2.03], "O61": [1.81, 2.81, 5.64], "O62": [5.86, 7.16, 4.21], "O63": [1.36, 10.24, 11.85], "O64": [5.23, 9.75, 0.22], "O65": [5.13, 9.86, 9.39], "O66": [8.86, 0.67, 4.42], "O67": [4.46, 12.48, 5.9], "O68": [12.52, 8.84, 2.68], "O69": [11.47, 10.37, 8.65], "O70": [3.43, 11.86, 10.85], "O71": [0.65, 5.27, 0.39], "O72": [5.96, 6.87, 1.39], "O73": [3.56, 6.82, 10.21], "O74": [2.58, 9.47, 6.21], "O75": [9.76, 10.01, 4.17], "O76": [1.96, 0.55, 8.1], "O77": [4.83, 2.62, 4.08], "O78": [1.05, 4.01, 8.54], "O79": [11.15, 2.11, 8.19], "O80": [6.52, 4.14, 2.39], "O81": [6.75, 11.35, 4.43], "O82": [8.04, 13.15, 10.68], "O83": [10.39, 4.28, 11.19], "O84": [0.61, 11.32, 2.32], "O85": [4.95, 1.61, 10.93], "O86": [12.11, 9.07, 5.85], "O87": [11.63, 2.87, 2.13], "O88": [8.2, 9.97, 10.22], "O89": [8.64, 4.17, 4.69], "O90": [7.45, 9.22, 2.36], "O91": [10.29, 12.47, 1.75], "O92": [10.29, 8.6, -0.15], "O93": [3.28, 4.7, 1.86], "O94": [2.38, 6.64, 7.57], "O95": [11.16, 2.42, 5.19], "O96": [3.21, 1.4, 1.52], "O97": [11.44, 12.35, 11.29], "O98": [5.79, 12.6, 8.54], "O99": [9.22, 12.53, 7.67], "O100": [3.27, 7.61, 0.82], "O101": [3.46, 10.71, 2.91], "O102": [8.82, 7.14, 4.86], "O103": [11.84, 6.82, 9.96], "O104": [8.43, 9.8, 6.94]}}, "gap_in_hse06_ev": 4.7, "gap_in_r2scan_ev": 3.69, "levels": [{"charges": "+2/+1", "above_valence_edge_in_hse06_ev": 3.54, "below_conduction_edge_in_hse06_ev": 1.15, "above_valence_edge_in_r2scan_ev": 2.77}, {"charges": "+1/0", "above_valence_edge_in_hse06_ev": 3.96, "below_conduction_edge_in_hse06_ev": 0.74, "above_valence_edge_in_r2scan_ev": 3.28}, {"charges": "0/−1", "above_valence_edge_in_hse06_ev": 3.73, "below_conduction_edge_in_hse06_ev": 0.96, "above_valence_edge_in_r2scan_ev": 3.02, "notes_on_hse06": ["Here a carrier lies mainly on the film's atoms beyond the defect's first neighbours at charge −1, in a trap that the film has anyway or that the defect made, or the defect has moved."]}, {"charges": "−1/−2", "above_valence_edge_in_hse06_ev": 4.4, "below_conduction_edge_in_hse06_ev": 0.3, "above_valence_edge_in_r2scan_ev": 3.77, "notes_on_hse06": ["Here a carrier lies mainly on the film's atoms beyond the defect's first neighbours at charge −1, in a trap that the film has anyway or that the defect made, or the defect has moved."]}, {"charges": "+1/−1", "above_valence_edge_in_hse06_ev": 3.84, "below_conduction_edge_in_hse06_ev": 0.85, "above_valence_edge_in_r2scan_ev": 3.15, "notes_on_hse06": ["Here a carrier lies mainly on the film's atoms beyond the defect's first neighbours at charge −1, in a trap that the film has anyway or that the defect made, or the defect has moved."]}], "vertical_levels": [{"from_charge": "+2", "to_charge": "+1", "above_valence_edge_in_hse06_ev": 4.41, "below_conduction_edge_in_hse06_ev": 0.29}, {"from_charge": "+1", "to_charge": "+2", "above_valence_edge_in_hse06_ev": 2.28, "below_conduction_edge_in_hse06_ev": 2.41}, {"from_charge": "+1", "to_charge": "0", "above_valence_edge_in_hse06_ev": 4.55, "below_conduction_edge_in_hse06_ev": 0.15}, {"from_charge": "0", "to_charge": "+1", "above_valence_edge_in_hse06_ev": 3.15, "below_conduction_edge_in_hse06_ev": 1.54}], "u_by_charge_in_hse06_ev": {"+1": 0.41}, "neutral_formation_energy_as_first_relaxed_in_hse06_ev": 6.3, "neutral_formation_energy_as_first_relaxed_in_r2scan_ev": 6.52, "states_in_hse06": [{"charge": "+2", "unpaired_electrons": 0, "lowest_of_the_charges_tried_at_fermi_levels": "below 3.54 eV", "formation_energy_in_hse06_ev": -1.2, "formation_energy_in_r2scan_ev": 0.47, "correction_included_in_hse06_ev": 0.15, "unpaired_electrons_tried_in_either_method": [0], "starts": {"HSE06": 1, "r²SCAN": 13}, "largest_force_ev_per_angstrom": 0.018, "relaxed_positions_of_atoms_that_moved_over_0.15_angstrom": {"La4": [7.52, 8.88, 4.93], "La5": [1.63, 10.0, 4.28], "La9": [10.11, 8.48, 9.28], "La20": [6.74, 8.53, 8.58], "La21": [11.04, 6.92, 0.17], "La24": [10.92, 4.39, 4.21], "La27": [11.57, 10.47, 0.93], "La29": [1.07, 11.73, 10.01], "La32": [7.62, 6.13, 2.66], "La34": [9.24, 2.14, 6.6], "La36": [8.27, 5.32, 10.79], "La37": [11.02, 4.29, 8.81], "La42": [4.5, 4.83, 3.68], "O43": [2.92, 7.85, 3.78], "O44": [6.33, 4.16, 11.1], "O46": [9.01, 6.6, 12.77], "O50": [9.4, 6.32, 8.93], "O52": [8.45, 3.76, 8.19], "O56": [12.67, 6.02, 4.11], "O57": [6.87, 7.2, 10.61], "O59": [6.7, 1.92, 6.27], "O68": [11.89, 8.22, 2.0], "O69": [11.38, 10.25, 8.47], "O75": [9.71, 9.93, 4.29], "O78": [0.91, 4.16, 8.47], "O83": [10.34, 4.07, 11.06], "O84": [0.6, 11.13, 2.41], "O86": [12.29, 9.09, 5.73], "O88": [8.01, 10.03, 10.05], "O89": [8.65, 4.03, 4.88], "O92": [10.05, 8.98, -0.45], "O99": [9.16, 12.25, 7.6], "O102": [9.03, 6.89, 4.48], "O103": [12.1, 7.41, 10.04], "O104": [8.76, 8.89, 7.1]}}, {"charge": "+1", "unpaired_electrons": 1, "carriers": "on or beside the defect", "lowest_of_the_charges_tried_at_fermi_levels": "above 3.54 eV and below 3.84 eV", "formation_energy_in_hse06_ev": 2.35, "formation_energy_in_r2scan_ev": 3.24, "correction_included_in_hse06_ev": 0.03, "atoms_with_most_spin": [{"atom": "La21", "spin": 0.23, "from_where_the_vacancy_was_made_angstrom": 2.4, "bonds": "O at 2.29, O at 2.32, O at 2.46, O at 2.46, O at 2.49 Å"}, {"atom": "La24", "spin": 0.2, "from_where_the_vacancy_was_made_angstrom": 2.4, "bonds": "O at 2.22, O at 2.36, O at 2.43, O at 2.52, O at 2.66 Å"}, {"atom": "La32", "spin": 0.14, "from_where_the_vacancy_was_made_angstrom": 2.6, "bonds": "O at 2.30, O at 2.33, O at 2.41, O at 2.52, O at 2.57, O at 3.05, O at 3.18 Å"}, {"atom": "La3", "spin": 0.14, "from_where_the_vacancy_was_made_angstrom": 2.6, "bonds": "O at 2.26, O at 2.34, O at 2.35, O at 2.38, O at 2.62 Å"}], "unpaired_electrons_tried_in_either_method": [1], "starts": {"HSE06": 1, "r²SCAN": 24}, "largest_force_ev_per_angstrom": 0.019, "relaxed_positions_of_atoms_that_moved_over_0.15_angstrom": {"La32": [7.67, 6.09, 2.71], "O102": [8.87, 7.04, 4.71]}}, {"charge": "0", "unpaired_electrons": 0, "carriers": "on or beside the defect", "formation_energy_in_hse06_ev": 6.3, "formation_energy_in_r2scan_ev": 6.52, "shortest_new_or_shortened_unbridged_contacts_between_the_films_cations": ["La21–La24 at 4.15 Å", "La3–La21 at 4.24 Å"], "other_minima": [{"uncorrected_energy_over_this_in_hse06_ev": -0.24, "unpaired_electrons": 2, "carriers": "some trapped elsewhere in the film"}], "unpaired_electrons_tried_in_either_method": [0, 2], "starts": {"HSE06": 2, "r²SCAN": 23}, "largest_force_ev_per_angstrom": 0.011, "relaxed_positions_of_atoms_that_moved_over_0.15_angstrom": {"La32": [7.67, 6.09, 2.73], "O92": [10.43, 8.49, -0.12], "O94": [2.52, 6.72, 7.4], "O103": [12.31, 7.33, 9.32]}}, {"charge": "−1", "unpaired_electrons": 1, "carriers": "some trapped elsewhere in the film", "lowest_of_the_charges_tried_at_fermi_levels": "above 3.84 eV and below 4.40 eV", "formation_energy_in_hse06_ev": 10.03, "formation_energy_in_r2scan_ev": 9.54, "correction_included_in_hse06_ev": 0.06, "atoms_with_most_spin": [{"atom": "La28", "spin": 0.21, "from_where_the_vacancy_was_made_angstrom": 5.4, "bonds": "O at 2.29, O at 2.38, O at 2.39, O at 2.40, O at 2.44 Å"}, {"atom": "La9", "spin": 0.19, "from_where_the_vacancy_was_made_angstrom": 5.1, "bonds": "O at 2.30, O at 2.31, O at 2.31, O at 2.34 Å"}, {"atom": "La3", "spin": 0.17, "from_where_the_vacancy_was_made_angstrom": 2.5, "bonds": "O at 2.27, O at 2.35, O at 2.37, O at 2.39, O at 2.55 Å"}, {"atom": "La6", "spin": 0.17, "from_where_the_vacancy_was_made_angstrom": 6.7, "bonds": "O at 2.26, O at 2.33, O at 2.34, O at 2.35, O at 2.47 Å"}], "other_minima": [{"uncorrected_energy_over_this_in_hse06_ev": 0.5, "unpaired_electrons": 1}, {"uncorrected_energy_over_this_in_hse06_ev": 0.67, "unpaired_electrons": 1}], "unpaired_electrons_tried_in_either_method": [1], "starts": {"HSE06": 4, "r²SCAN": 37}, "largest_force_ev_per_angstrom": 0.034, "relaxed_positions_of_atoms_that_moved_over_0.15_angstrom": {"La1": [4.05, 7.78, 5.73], "La2": [9.62, 11.53, 10.0], "La6": [0.97, 8.69, 7.55], "La8": [3.27, 9.16, 10.82], "La9": [10.57, 8.19, 9.94], "La10": [2.67, 11.7, 0.9], "La12": [0.66, 1.08, 6.25], "La13": [3.0, 2.15, 9.95], "La15": [5.85, 11.64, 10.65], "La21": [10.76, 5.2, 0.57], "La22": [4.71, 8.69, 2.17], "La23": [4.4, 5.59, 8.2], "La24": [10.96, 4.43, 4.27], "La26": [1.21, 5.05, 6.26], "La28": [1.51, 5.67, 10.39], "La29": [1.11, 11.99, 9.92], "La30": [7.26, 2.47, 4.08], "La31": [7.79, 8.7, 12.19], "La32": [7.65, 6.14, 2.67], "La33": [10.45, 10.7, 6.35], "La34": [9.45, 2.18, 6.74], "La37": [11.27, 4.16, 8.97], "La38": [3.95, 2.35, 6.4], "La39": [5.39, 2.43, 0.7], "La40": [7.23, 11.97, 6.81], "La41": [11.03, 1.93, 12.27], "La42": [4.52, 4.86, 3.78], "O43": [2.94, 7.81, 3.69], "O44": [6.38, 4.19, 11.09], "O46": [9.0, 6.67, 12.37], "O48": [11.08, 5.11, 6.79], "O52": [8.65, 3.9, 8.44], "O53": [4.54, 3.34, 8.49], "O54": [3.04, 4.06, 11.4], "O56": [12.64, 6.08, 4.26], "O58": [2.05, 10.18, 8.86], "O59": [6.95, 2.0, 6.49], "O61": [1.77, 2.96, 5.66], "O63": [1.44, 10.42, 11.79], "O64": [4.64, 10.04, 0.22], "O65": [4.96, 9.82, 9.35], "O67": [3.71, 12.6, 5.73], "O69": [11.22, 9.96, 8.56], "O70": [3.39, 12.12, 10.73], "O71": [0.59, 5.16, 0.51], "O72": [6.04, 6.96, 1.23], "O75": [9.59, 9.91, 4.24], "O76": [2.11, 0.9, 8.06], "O77": [4.9, 2.55, 4.3], "O78": [1.16, 4.23, 8.64], "O79": [11.48, 1.97, 8.15], "O80": [6.45, 4.23, 2.61], "O81": [6.71, 11.41, 4.59], "O82": [8.0, 12.98, 10.49], "O83": [10.19, 3.8, 11.24], "O84": [0.69, 11.48, 2.26], "O87": [11.69, 3.05, 2.07], "O88": [7.76, 10.04, 10.24], "O89": [8.75, 3.99, 5.13], "O90": [7.27, 9.37, 2.28], "O91": [10.31, 12.28, 1.8], "O92": [9.97, 9.34, -0.39], "O93": [3.12, 4.72, 2.07], "O94": [2.39, 6.84, 7.33], "O98": [5.66, 12.61, 8.39], "O99": [9.38, 12.35, 7.74], "O100": [3.21, 7.51, 0.69], "O102": [8.84, 7.01, 4.72], "O103": [11.53, 6.16, 10.46]}}, {"charge": "−2", "unpaired_electrons": 0, "carriers": "on or beside the defect", "lowest_of_the_charges_tried_at_fermi_levels": "above 4.40 eV", "formation_energy_in_hse06_ev": 14.43, "formation_energy_in_r2scan_ev": 13.31, "correction_included_in_hse06_ev": 0.21, "unpaired_electrons_tried_in_either_method": [0], "starts": {"HSE06": 1, "r²SCAN": 31}, "largest_force_ev_per_angstrom": 0.014, "relaxed_positions_of_atoms_that_moved_over_0.15_angstrom": {"La1": [4.06, 7.82, 5.72], "La2": [9.62, 11.5, 10.0], "La6": [0.97, 8.7, 7.58], "La8": [3.2, 9.12, 10.81], "La9": [10.65, 8.16, 9.99], "La10": [2.69, 11.69, 0.9], "La12": [0.67, 1.07, 6.25], "La13": [3.01, 2.19, 9.98], "La15": [5.82, 11.62, 10.65], "La17": [4.89, 6.04, 11.89], "La18": [8.58, 5.74, 6.8], "La21": [10.77, 5.15, 0.62], "La22": [4.71, 8.69, 2.16], "La23": [4.4, 5.61, 8.19], "La24": [11.0, 4.44, 4.32], "La26": [1.23, 5.08, 6.28], "La27": [11.73, 10.39, 0.9], "La28": [1.48, 5.66, 10.45], "La29": [1.13, 12.04, 9.91], "La30": [7.25, 2.46, 4.11], "La31": [7.83, 8.68, 12.2], "La32": [7.66, 6.16, 2.7], "La33": [10.47, 10.68, 6.37], "La34": [9.47, 2.18, 6.75], "La35": [1.66, 3.05, 1.2], "La37": [11.29, 4.15, 8.99], "La38": [3.91, 2.37, 6.42], "La40": [7.25, 11.97, 6.82], "La41": [11.03, 1.9, 12.26], "La42": [4.54, 4.86, 3.8], "O43": [2.94, 7.82, 3.67], "O44": [6.42, 4.17, 11.1], "O45": [0.93, 1.68, 11.52], "O46": [8.99, 6.64, 12.39], "O48": [11.08, 5.06, 6.81], "O52": [8.67, 3.88, 8.45], "O53": [4.55, 3.35, 8.5], "O54": [3.16, 4.03, 11.54], "O56": [12.64, 6.1, 4.3], "O58": [2.05, 10.24, 8.84], "O59": [6.98, 2.0, 6.52], "O60": [6.46, 1.04, 2.16], "O61": [1.73, 2.98, 5.67], "O63": [1.47, 10.49, 11.79], "O64": [4.57, 10.06, 0.23], "O65": [4.92, 9.79, 9.36], "O67": [3.67, 12.62, 5.72], "O69": [11.2, 9.94, 8.56], "O70": [3.4, 12.18, 10.72], "O71": [0.59, 5.09, 0.56], "O72": [6.05, 6.97, 1.23], "O74": [2.59, 9.59, 6.1], "O75": [9.58, 9.92, 4.25], "O76": [2.15, 0.97, 8.05], "O77": [4.9, 2.56, 4.32], "O78": [1.18, 4.26, 8.66], "O79": [11.52, 1.94, 8.19], "O80": [6.5, 4.22, 2.6], "O81": [6.72, 11.43, 4.61], "O82": [8.01, 12.97, 10.47], "O83": [10.11, 3.75, 11.31], "O84": [0.7, 11.49, 2.26], "O85": [5.1, 1.65, 10.93], "O87": [11.58, 3.03, 2.09], "O88": [7.72, 10.05, 10.26], "O89": [8.76, 3.99, 5.12], "O90": [7.26, 9.39, 2.27], "O91": [10.31, 12.27, 1.79], "O92": [9.95, 9.36, -0.4], "O93": [3.05, 4.71, 2.19], "O94": [2.45, 6.87, 7.29], "O96": [3.36, 1.39, 1.55], "O98": [5.67, 12.59, 8.39], "O99": [9.41, 12.35, 7.74], "O100": [3.22, 7.48, 0.69], "O103": [11.5, 6.06, 10.49]}}]}